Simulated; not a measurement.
{"formula": "Ca5Ga6O14", "space_group": "Cmc2_1", "property": "point defect", "of": {"defect": "Ga on Ca's site", "site": ["Ca", "8b", 0.1586, 0.3999, 0.4974]}, "method": {"name": "HSE06 supercell at one k-point, with the atoms held where r²SCAN left them after a search in PBEsol, and corrected for its size", "program": "VASP 6.6.1, with our DFT code for the band gap and the permittivities, and pydefect 0.10.1 for the correction", "known_error": "This sort of defect wasn't checked systematically, but donors' levels deeper than 0.1 eV were 0.3 eV from measured ones on average, and anion vacancies' 0.5 eV."}, "notes": ["The remaining notes are on the crystal's structure and ground state.", "The gap in r²SCAN is typically 20 to 30% too narrow, by our tests."], "caution": "Some of these results are doubtful; see the notes after them.", "values": {"host_band_gap_eV": 4.91, "stable_charges": null, "transition_levels": [{"charges": "+1/-1", "above_valence_band_eV": null, "below_conduction_band_eV": null}]}, "structure": {"cell": {"a": 11.49, "b": 11.269, "c": 10.473}, "sites": [["Ca", "4a", 0, 0.0268, 0], ["Ca", "8b", 0.1427, 0.316, 0.0452], ["Ca", "8b", 0.1586, 0.3999, 0.4974], ["Ga", "4a", 0, 0.1997, 0.3049], ["Ga", "4a", 0, 0.4997, 0.2799], ["Ga", "8b", 0.1437, 0.1453, 0.7371], ["Ga", "8b", 0.244, 0.097, 0.2687], ["O", "4a", 0, 0.1129, 0.6723], ["O", "4a", 0, 0.2005, 0.1314], ["O", "4a", 0, 0.3534, 0.3672], ["O", "4a", 0, 0.4884, 0.1082], ["O", "8b", 0.1253, 0.1245, 0.3794], ["O", "8b", 0.1263, 0.4342, 0.8665], ["O", "8b", 0.1608, 0.1494, 0.9096], ["O", "8b", 0.2138, 0.2781, 0.6626], ["O", "8b", 0.2346, 0.028, 0.654]], "relaxed_in": "r²SCAN", "starting_structure": "a calculated one from the Materials Project"}, "ground_state": {"method": "r²SCAN", "program": "our DFT code", "energy_above_hull_meV_per_atom": 2, "magnetic_order": "none"}, "notes_on_the_results": {"notes": ["Charges from +1 to −1 were calculated, in a supercell of 100 atoms whose images lie 11.3 Å apart. There, at one mean-value k-point, away from Γ, VASP relaxed eleven defect structures with PBEsol, and then, with r²SCAN, the best at each charge that the defect held. A relaxation stops, often at its first step in the second functional, once it is predicted to gain under 4 meV more in the first or 8 meV in the second, and that gain is counted. One that runs out of steps may have up to 50 meV left. The size correction (after Kumagai and Oba) uses a static permittivity of 7.8 to 11.8 by axis. Of three sites it is on the one that is lowest at a charge of +1, by 0.18 and 0.96 eV in PBEsol. Its other charges were started only there, and on another site its levels may differ.", "VASP then ran HSE06 on three of the defect's structures and on the perfect cell, with the atoms held. Those are the states that were stable in r²SCAN or might become so, and the hybrid hasn't tested any other charge. The valence-band top is the perfect cell's highest level, moved by r²SCAN's step from its k-point to the true top, and the gap of 4.9 eV is HSE06's by our DFT code.", "As the Fermi level rises through the gap, the defect's charge seems to go from +1 to −1. (+1/−1) isn't settled: at a charge of 0, the study in r²SCAN, with self-interaction taken out, traps its electron, and the hybrid binds it less than that study does, and by under 0.6 eV if at all, on a structure from that study. Whatever that state's energy, the charges +1 and −1 cross 4.07 eV above the valence-band top and 0.84 eV below the conduction-band bottom, so the donor level is at least that deep. The charge of −1 may not be stable at all, since the state at a charge of 0 may lie lower.", "Counting from the valence-band top, the study from r²SCAN's energies, in the same gap, has (+1/0) at 3.93 eV; (0/−1) unsettled at 4.18 eV. That study's energy at a charge of 0 isn't plain r²SCAN's, whose self-interaction tends to spread a carrier. The trapped electron's energy is taken from its orbital, as calculated in the same structure without that carrier. Not all of that study's levels are settled.", "At a charge of +1, it has 6 O at 1.97 to 2.38 Å, where Ca had 6 O at 2.30 to 2.51 Å. At a charge of −1, it has 2 O at 2.09 to 2.26 Å, where Ca had 6 O at 2.30 to 2.51 Å (of which 4 O are now 2.74 to 3.27 Å away), and lies 0.5 Å off the site.", "With self-interaction taken out, the study in r²SCAN traps an electron 0.98 eV from the conduction-band bottom, at a charge of 0. Methods can differ by half an eV or more on such a carrier, even on one structure.", "These further numbers aren't settled. A state at a charge of 0 isn't counted, since a carrier is bound less than in r²SCAN with its self-interaction taken out. If it is counted, then by HSE06's own states, at +1, 0 and −1, the metastable (+1/0) lies 0.49 eV below the conduction-band bottom.", "Places off the site weren't searched at a charge of +1, and so small an ion may lie lower at one. Only the nearest neighbours are listed, so longer bonds may be left out.", "The study in r²SCAN has these doubts, which the hybrid hasn't tested. A separate search, for the crystal's doping limits, found this defect lower, with a formation energy at the valence-band top of 5.68 eV at a charge of −1, though perhaps on another site. So a stable charge or a level may be missing or wrong here.", "HSE06 often makes so wide a gap too narrow, by a few tenths of an eV or, in the widest, by over 2 eV, so levels may lie further from one edge or both than is given, and one just inside the true gap may be missed."]}, "run_times": {"this_property": ["Our DFT code, r²SCAN single point (50 atoms, 16 k-points): 30 s on 4 vCPUs (AMD EPYC).", "Our DFT code, HSE06 single point with band energies (50 atoms, 8 k-points, bands at 1 k-point): 5.7 min on 16 vCPUs (AMD EPYC).", "Our DFT code, r²SCAN single point with band energies (50 atoms, 32 k-points, bands at 4 k-points): 14 s on 16 vCPUs (AMD EPYC).", "Our DFT code, r²SCAN DFPT Γ-point phonons, permittivity and Born charges with their ground state (50 atoms, 16 k-points, further k-points of its own for the field's response): 5.0 min on 16 vCPUs (AMD EPYC).", "pydefect, finite-size charge corrections, 20 runs: 2 to 3 s each on 4 vCPUs, summing to 46 s.", "Its runs, timed or not, include those on the perfect crystal, and the semilocal search for the defect's structures."]}}